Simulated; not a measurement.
{"material": "Pd(001) on LaAlO₃(11−20) (rhombohedral perovskite structure)", "family": "metal films on oxides and halides", "design": {"metal": "Pd(001)", "substrate": "LaAlO3(11-20)"}, "interface": "Pd(001) on LaAlO₃(11−20) (rhombohedral perovskite structure)", "metal_structure": "fcc", "model": "A clean film on a clean face, at 0 K. It is strained to a common cell with at least six of its atoms to a layer, and never to a smaller one or a multiple of that, even where the two lattices match, so it usually meets the face at many different sites. The work of adhesion is the work to part them, or twice the metal's surface energy if that is less. The contact angle follows from it by the Young–Dupré equation.", "method": "r²SCAN+rVV10 with PAW at 450 eV, in the DFT code. The learned potential PET-MAD searched for the face's reconstruction and the film's placing, and DFT relaxed the lowest that it found, with the ceramic's lower half held and the film's outer layers rigid. There is no dipole correction. Each material's crystal and surface energy, and an insulator's band edges, were calculated once beforehand, and aren't among this design's timed runs.", "check_against_measurements": {"summary": "The work of adhesion was compared with published wetting, mostly read at second hand (Harding 1970, Ogino 1973, Li 1992, Gladkikh 2015, and others). Nearly all is of liquid drops, whose works were divided by 0.78, the median ratio of the liquids' measured tensions to the calculated surface energies. On 46 pairs, changes were 0.73 J/m² off, against 0.84 for predicting none, but changes of substrate alone were no better than predicting none, and Fe, Co and Ni on silica came out about 1 J/m² too low. So the least change is supported only for a change of metal. A single contact angle, fitted to all pairs, does better, at 0.60. Pairs that reacted in the laboratory were left out, though some are allowed here, such as Ti on MgO. The angle was not scored, and the height and the barrier are unchecked. Three pairs that were found later, on Y₂O₃ and BaTiO₃, were missed by 0.4 to 0.6 J/m², and leave those figures nearly as they are. Only 16 of the listed crystals were compared, so the rest are unchecked, as are films of Sb, Bi and compounds.", "properties": {"work of adhesion": {"bar": "missed, with an error in a change of 0.73 J/m² where at most 0.45 was allowed, and 73% of signs right where 80% were needed", "least_change_taken_as_resolved": "0.8 J/m²"}}, "failed": {"a work of adhesion's change between two substrates": "an error in a change of 0.68 J/m², against a bar of 0.45 and 0.60 for predicting no change"}}, "work_of_adhesion_J_per_m2": 1.37, "work_to_part_J_per_m2": 1.37, "work_to_part_before_sides_relax_J_per_m2": 1.51, "work_to_part_by_PET_MAD_J_per_m2": 0.94, "given_back_as_sides_relax_J_per_m2": {"film": 0.02, "ceramic": 0.12}, "contact_angle_degrees": 110, "metal_surface_energy_J_per_m2": 2.1, "ceramic_surface_energy_mean_of_both_faces_J_per_m2": 1.86, "first_layer_above_highest_ceramic_atom_angstrom": 1.74, "first_layer_to_nearest_ceramic_atom": {"Pd–O": {"least_angstrom": 2.06, "mean_angstrom": 2.53, "film_atoms": 16, "film_atoms_near_the_least": 9, "near_means_within_angstrom": 0.35}, "Pd–La": {"least_angstrom": 2.96, "mean_angstrom": 3.3, "film_atoms": 16, "film_atoms_near_the_least": 8, "near_means_within_angstrom": 0.35}, "Pd–Al": {"least_angstrom": 3.0, "mean_angstrom": 3.44, "film_atoms": 16, "film_atoms_near_the_least": 8, "near_means_within_angstrom": 0.35}}, "in_the_top_angstrom_of_a_cell_of_the_bare_face": "3 O and 2 La", "area_angstrom2": 121.3, "film_principal_strains": [0.0298, -0.0282], "angle_as_laid_between_film_shortest_in_plane_bond_and_face_shortest_repeat_degrees": 43.3, "k_mesh": [4, 2, 1], "electron_barrier_with_HSE06_edges_eV": 2.2, "ceramic_HSE06_gap_on_its_mesh_eV": 5.29, "barrier_range_over_the_middle_atoms_eV": 0.31, "barrier_definition": "The bulk's HSE06 conduction edge, lined up on the electrostatic potential at the slab's middle atoms, less the slab's r²SCAN+rVV10 Fermi level. The range is the span of those atoms' line-ups. That span is between single sites of a thin, relaxed slab, and isn't the mean's error. In 173 test designs the innermost atoms alone moved the mean by at most about 0.25 eV.", "bulk_HSE06_and_r2SCAN_edges_seconds_on_16_CPUs": 36, "crystals": ["LaAlO₃ is indexed in R-3c, with a = 5.353 Å, c = 13.077 Å, as DFT relaxed it. It started from the Crystallography Open Database's entry 1521190, which PET-MAD relaxed first."], "structure_relaxed_by_PET_MAD": {"cell_angstrom": [[-7.564, 0.0, 0.0], [0.041, -16.031, 0.0], [0.0, 0.0, 28.816]], "elements": ["O", "O", "O", "O", "O", "O", "O", "O", "O", "La", "La", "La", "La", "La", "La", "Al", "Al", "Al", "Al", "Al", "Al", "O", "O", "O", "O", "O", "O", "O", "O", "O", "O", "O", "O", "O", "O", "O", "O", "O", "O", "La", "La", "La", "La", "La", "La", "Al", "Al", "Al", "Al", "Al", "Al", "O", "O", "O", "O", "O", "O", "O", "O", "O", "O", "O", "O", "O", "O", "O", "O", "O", "O", "La", "La", "La", "La", "La", "La", "Al", "Al", "Al", "Al", "Al", "Al", "O", "O", "O", "O", "O", "O", "O", "O", "O", "O", "O", "O", "O", "O", "O", "O", "O", "O", "La", "La", "La", "La", "La", "La", "Al", "Al", "Al", "Al", "Al", "Al", "O", "O", "O", "O", "O", "O", "O", "O", "O", "Pd", "Pd", "Pd", "Pd", "Pd", "Pd", "Pd", "Pd", "Pd", "Pd", "Pd", "Pd", "Pd", "Pd", "Pd", "Pd", "Pd", "Pd", "Pd", "Pd", "Pd", "Pd", "Pd", "Pd", "Pd", "Pd", "Pd", "Pd", "Pd", "Pd", "Pd", "Pd", "Pd", "Pd", "Pd", "Pd", "Pd", "Pd", "Pd", "Pd", "Pd", "Pd", "Pd", "Pd", "Pd", "Pd", "Pd", "Pd", "Pd", "Pd", "Pd", "Pd", "Pd", "Pd", "Pd", "Pd", "Pd", "Pd", "Pd", "Pd", "Pd", "Pd", "Pd", "Pd"], "positions_angstrom": [[-3.779, -9.016, 5.5], [-3.793, -3.673, 5.5], [-3.766, -14.36, 5.5], [-7.526, -7.019, 5.5], [-7.539, -1.675, 5.5], [-7.512, -12.362, 5.5], [-1.878, -5.346, 6.412], [-1.891, -0.002, 6.412], [-1.864, -10.689, 6.412], [-1.871, -8.017, 6.418], [-1.884, -2.674, 6.418], [-1.857, -13.361, 6.418], [-5.652, -8.018, 6.457], [-5.666, -2.674, 6.457], [-5.639, -13.361, 6.457], [0.009, -10.907, 6.594], [-0.005, -5.563, 6.594], [-0.018, -0.22, 6.594], [-3.737, -10.471, 6.594], [-3.751, -5.128, 6.594], [-3.724, -15.815, 6.594], [-5.646, -10.688, 6.539], [-5.66, -5.345, 6.539], [-5.673, -0.001, 6.539], [-3.713, -6.776, 7.615], [-3.727, -1.433, 7.615], [-3.7, -12.12, 7.615], [-0.029, -9.258, 7.616], [-0.043, -3.914, 7.616], [-0.016, -14.601, 7.616], [-0.05, -6.543, 8.091], [-0.064, -1.2, 8.091], [-0.037, -11.887, 8.091], [-3.692, -9.49, 8.091], [-3.705, -4.147, 8.091], [-3.678, -14.834, 8.091], [-5.653, -8.016, 9.063], [-5.666, -2.672, 9.063], [-5.639, -13.36, 9.063], [-5.646, -10.688, 9.209], [-5.66, -5.345, 9.209], [-5.673, -0.001, 9.209], [-1.864, -10.688, 9.22], [-1.877, -5.345, 9.22], [-1.891, -0.001, 9.22], [-3.774, -8.01, 9.187], [-3.788, -2.667, 9.187], [-3.761, -13.354, 9.187], [-7.531, -8.022, 9.187], [-7.544, -2.679, 9.187], [-7.517, -13.366, 9.187], [-1.871, -8.016, 9.292], [-1.884, -2.672, 9.292], [-1.857, -13.359, 9.292], [-7.434, -9.426, 10.464], [-7.448, -4.082, 10.464], [-7.42, -14.769, 10.464], [-3.871, -6.605, 10.464], [-3.884, -1.261, 10.464], [-3.857, -11.948, 10.464], [-7.441, -6.754, 10.614], [-7.454, -1.411, 10.614], [-7.427, -12.098, 10.614], [-3.864, -9.277, 10.614], [-3.878, -3.933, 10.614], [-3.85, -14.62, 10.614], [-1.874, -5.338, 11.762], [-1.891, 0.006, 11.788], [-1.868, -10.691, 11.783], [-1.869, -8.012, 11.845], [-1.878, -2.678, 11.852], [-1.867, -13.356, 11.857], [-5.656, -8.016, 11.847], [-5.662, -2.664, 11.848], [-5.639, -13.36, 11.858], [-7.526, -10.688, 11.89], [-7.544, -5.341, 11.889], [-7.542, 0.006, 11.89], [-3.773, -10.689, 11.89], [-3.769, -5.348, 11.889], [-3.756, -16.033, 11.891], [-5.65, -10.685, 11.999], [-5.658, -5.352, 12.0], [-5.668, -0.008, 12.001], [-3.685, -6.827, 12.999], [-3.694, -1.457, 13.041], [-3.702, -12.145, 13.04], [-0.056, -9.232, 13.04], [-0.043, -3.879, 13.024], [-0.014, -14.546, 13.002], [-3.713, -9.487, 13.454], [-3.713, -4.148, 13.456], [-3.711, -14.821, 13.466], [-0.053, -6.554, 13.456], [-0.041, -1.198, 13.454], [-0.018, -11.886, 13.457], [-5.659, -8.018, 14.432], [-5.651, -2.653, 14.433], [-5.643, -13.34, 14.496], [-5.664, -10.693, 14.615], [-5.665, -5.338, 14.566], [-5.65, -0.011, 14.665], [-1.877, -10.668, 14.648], [-1.861, -5.332, 14.745], [-1.893, -0.012, 14.62], [-3.757, -7.896, 14.454], [-3.743, -2.57, 14.472], [-3.74, -13.231, 14.498], [0.001, -8.133, 14.48], [0.015, -2.782, 14.468], [0.014, -13.479, 14.464], [-1.878, -8.038, 14.624], [-1.867, -2.686, 14.58], [-1.862, -13.351, 14.562], [-7.463, -9.538, 15.669], [-7.486, -4.188, 15.634], [-7.533, -14.941, 15.555], [-3.818, -6.44, 15.541], [-3.792, -1.2, 15.687], [-3.734, -11.784, 15.659], [-4.555, -2.56, 17.372], [-2.637, -0.505, 17.437], [-4.527, -6.541, 17.454], [-2.633, -4.522, 17.493], [-0.762, -2.5, 17.401], [-6.41, -0.543, 17.502], [-4.531, -10.528, 17.4], [-2.632, -8.546, 17.408], [-0.74, -6.556, 17.459], [-6.422, -4.545, 17.436], [-4.5, -14.553, 17.425], [-2.619, -12.606, 17.404], [-0.761, -10.582, 17.411], [-6.4, -8.506, 17.381], [-0.708, -14.544, 17.445], [-6.408, -12.56, 17.433], [-6.438, -2.517, 19.409], [-4.529, -0.521, 19.428], [-6.372, -6.565, 19.391], [-4.582, -4.503, 19.381], [-2.661, -2.543, 19.41], [-0.793, -0.552, 19.4], [-6.397, -10.557, 19.4], [-4.519, -8.582, 19.376], [-2.642, -6.544, 19.434], [-0.739, -4.543, 19.43], [-6.393, -14.549, 19.433], [-4.495, -12.553, 19.41], [-2.608, -10.542, 19.397], [-0.724, -8.543, 19.405], [-2.583, -14.547, 19.39], [-0.742, -12.535, 19.38], [-4.534, -2.533, 21.37], [-2.649, -0.529, 21.37], [-4.524, -6.541, 21.37], [-2.638, -4.537, 21.37], [-0.753, -2.533, 21.37], [-6.43, -0.529, 21.37], [-4.514, -10.548, 21.37], [-2.628, -8.545, 21.37], [-0.742, -6.541, 21.37], [-6.42, -4.537, 21.37], [-4.504, -14.556, 21.37], [-2.618, -12.552, 21.37], [-0.732, -10.548, 21.37], [-6.41, -8.545, 21.37], [-0.722, -14.556, 21.37], [-6.4, -12.552, 21.37], [-6.425, -2.533, 23.316], [-4.54, -0.529, 23.316], [-6.415, -6.541, 23.316], [-4.529, -4.537, 23.316], [-2.644, -2.533, 23.316], [-0.758, -0.529, 23.316], [-6.405, -10.548, 23.316], [-4.519, -8.545, 23.316], [-2.633, -6.541, 23.316], [-0.748, -4.537, 23.316], [-6.395, -14.556, 23.316], [-4.509, -12.552, 23.316], [-2.623, -10.548, 23.316], [-0.737, -8.545, 23.316], [-2.613, -14.556, 23.316], [-0.727, -12.552, 23.316]]}, "structure_relaxed_by_DFT": {"cell_angstrom": [[-7.564, 0.0, 0.0], [0.041, -16.031, 0.0], [0.0, 0.0, 28.816]], "elements": ["O", "O", "O", "O", "O", "O", "O", "O", "O", "La", "La", "La", "La", "La", "La", "Al", "Al", "Al", "Al", "Al", "Al", "O", "O", "O", "O", "O", "O", "O", "O", "O", "O", "O", "O", "O", "O", "O", "O", "O", "O", "La", "La", "La", "La", "La", "La", "Al", "Al", "Al", "Al", "Al", "Al", "O", "O", "O", "O", "O", "O", "O", "O", "O", "O", "O", "O", "O", "O", "O", "O", "O", "O", "La", "La", "La", "La", "La", "La", "Al", "Al", "Al", "Al", "Al", "Al", "O", "O", "O", "O", "O", "O", "O", "O", "O", "O", "O", "O", "O", "O", "O", "O", "O", "O", "La", "La", "La", "La", "La", "La", "Al", "Al", "Al", "Al", "Al", "Al", "O", "O", "O", "O", "O", "O", "O", "O", "O", "Pd", "Pd", "Pd", "Pd", "Pd", "Pd", "Pd", "Pd", "Pd", "Pd", "Pd", "Pd", "Pd", "Pd", "Pd", "Pd", "Pd", "Pd", "Pd", "Pd", "Pd", "Pd", "Pd", "Pd", "Pd", "Pd", "Pd", "Pd", "Pd", "Pd", "Pd", "Pd", "Pd", "Pd", "Pd", "Pd", "Pd", "Pd", "Pd", "Pd", "Pd", "Pd", "Pd", "Pd", "Pd", "Pd", "Pd", "Pd", "Pd", "Pd", "Pd", "Pd", "Pd", "Pd", "Pd", "Pd", "Pd", "Pd", "Pd", "Pd", "Pd", "Pd", "Pd", "Pd"], "positions_angstrom": [[-3.779, -9.016, 5.5], [-3.793, -3.673, 5.5], [-3.766, -14.36, 5.5], [-7.526, -7.019, 5.5], [-7.539, -1.675, 5.5], [-7.512, -12.362, 5.5], [-1.878, -5.346, 6.412], [-1.891, -0.002, 6.412], [-1.864, -10.689, 6.412], [-1.871, -8.017, 6.418], [-1.884, -2.674, 6.418], [-1.857, -13.361, 6.418], [-5.652, -8.018, 6.457], [-5.666, -2.674, 6.457], [-5.639, -13.361, 6.457], [0.009, -10.907, 6.594], [-0.005, -5.563, 6.594], [-0.018, -0.22, 6.594], [-3.737, -10.471, 6.594], [-3.751, -5.128, 6.594], [-3.724, -15.815, 6.594], [-5.646, -10.688, 6.539], [-5.66, -5.345, 6.539], [-5.673, -0.001, 6.539], [-3.713, -6.776, 7.615], [-3.727, -1.433, 7.615], [-3.7, -12.12, 7.615], [-0.029, -9.258, 7.616], [-0.043, -3.914, 7.616], [-0.016, -14.601, 7.616], [-0.05, -6.543, 8.091], [-0.064, -1.2, 8.091], [-0.037, -11.887, 8.091], [-3.692, -9.49, 8.091], [-3.705, -4.147, 8.091], [-3.678, -14.834, 8.091], [-5.653, -8.016, 9.063], [-5.666, -2.672, 9.063], [-5.639, -13.36, 9.063], [-5.646, -10.688, 9.209], [-5.66, -5.345, 9.209], [-5.673, -0.001, 9.209], [-1.864, -10.688, 9.22], [-1.877, -5.345, 9.22], [-1.891, -0.001, 9.22], [-3.774, -8.01, 9.187], [-3.788, -2.667, 9.187], [-3.761, -13.354, 9.187], [-7.531, -8.022, 9.187], [-7.544, -2.679, 9.187], [-7.517, -13.366, 9.187], [-1.871, -8.016, 9.292], [-1.884, -2.672, 9.292], [-1.857, -13.359, 9.292], [-7.434, -9.426, 10.464], [-7.448, -4.082, 10.464], [-7.42, -14.769, 10.464], [-3.871, -6.605, 10.464], [-3.884, -1.261, 10.464], [-3.857, -11.948, 10.464], [-7.441, -6.754, 10.614], [-7.454, -1.411, 10.614], [-7.427, -12.098, 10.614], [-3.864, -9.277, 10.614], [-3.878, -3.933, 10.614], [-3.85, -14.62, 10.614], [-1.872, -5.34, 11.761], [-1.888, 0.007, 11.781], [-1.866, -10.69, 11.779], [-1.868, -8.01, 11.856], [-1.874, -2.681, 11.859], [-1.86, -13.357, 11.863], [-5.653, -8.021, 11.858], [-5.658, -2.661, 11.854], [-5.637, -13.363, 11.864], [-7.524, -10.685, 11.889], [-7.54, -5.341, 11.886], [-7.539, 0.006, 11.891], [-3.773, -10.69, 11.89], [-3.77, -5.348, 11.887], [-3.755, -16.032, 11.89], [-5.649, -10.683, 11.996], [-5.657, -5.352, 11.995], [-5.666, -0.003, 11.996], [-3.69, -6.83, 12.993], [-3.693, -1.462, 13.025], [-3.7, -12.155, 13.028], [-0.052, -9.219, 13.028], [-0.037, -3.877, 13.016], [-0.016, -14.542, 12.995], [-3.714, -9.483, 13.444], [-3.709, -4.147, 13.443], [-3.701, -14.823, 13.458], [-0.046, -6.55, 13.458], [-0.035, -1.196, 13.44], [-0.018, -11.886, 13.449], [-5.656, -8.019, 14.438], [-5.646, -2.658, 14.416], [-5.642, -13.339, 14.474], [-5.657, -10.698, 14.613], [-5.662, -5.332, 14.56], [-5.639, -0.006, 14.668], [-1.871, -10.674, 14.627], [-1.852, -5.333, 14.721], [-1.887, -0.016, 14.612], [-3.755, -7.888, 14.454], [-3.738, -2.561, 14.46], [-3.737, -13.228, 14.496], [0.0, -8.141, 14.487], [0.02, -2.783, 14.456], [0.02, -13.486, 14.461], [-1.881, -8.037, 14.604], [-1.861, -2.68, 14.55], [-1.856, -13.351, 14.555], [-7.474, -9.57, 15.636], [-7.491, -4.177, 15.621], [-7.521, -14.956, 15.537], [-3.809, -6.423, 15.526], [-3.788, -1.194, 15.66], [-3.731, -11.768, 15.622], [-4.572, -2.568, 17.342], [-2.655, -0.497, 17.446], [-4.541, -6.56, 17.445], [-2.654, -4.529, 17.47], [-0.789, -2.5, 17.341], [-6.438, -0.544, 17.469], [-4.544, -10.514, 17.404], [-2.632, -8.553, 17.367], [-0.757, -6.549, 17.403], [-6.428, -4.56, 17.439], [-4.519, -14.561, 17.36], [-2.647, -12.612, 17.384], [-0.765, -10.601, 17.417], [-6.428, -8.497, 17.365], [-0.73, -14.526, 17.425], [-6.416, -12.558, 17.376], [-6.449, -2.532, 19.361], [-4.556, -0.535, 19.381], [-6.403, -6.567, 19.364], [-4.581, -4.515, 19.358], [-2.664, -2.532, 19.365], [-0.798, -0.541, 19.365], [-6.406, -10.548, 19.364], [-4.53, -8.567, 19.348], [-2.639, -6.554, 19.385], [-0.761, -4.533, 19.382], [-6.397, -14.55, 19.378], [-4.524, -12.55, 19.362], [-2.625, -10.552, 19.361], [-0.747, -8.557, 19.362], [-2.611, -14.544, 19.361], [-0.749, -12.546, 19.35], [-4.546, -2.535, 21.306], [-2.66, -0.531, 21.306], [-4.535, -6.543, 21.306], [-2.65, -4.539, 21.306], [-0.764, -2.535, 21.306], [-6.442, -0.531, 21.306], [-4.525, -10.55, 21.306], [-2.639, -8.546, 21.306], [-0.754, -6.543, 21.306], [-6.431, -4.539, 21.306], [-4.515, -14.558, 21.306], [-2.629, -12.554, 21.306], [-0.743, -10.55, 21.306], [-6.421, -8.546, 21.306], [-0.733, -14.558, 21.306], [-6.411, -12.554, 21.306], [-6.436, -2.535, 23.252], [-4.551, -0.531, 23.252], [-6.426, -6.543, 23.252], [-4.54, -4.539, 23.252], [-2.655, -2.535, 23.252], [-0.769, -0.531, 23.252], [-6.416, -10.55, 23.252], [-4.53, -8.546, 23.252], [-2.644, -6.543, 23.252], [-0.759, -4.539, 23.252], [-6.406, -14.558, 23.252], [-4.52, -12.554, 23.252], [-2.634, -10.55, 23.252], [-0.748, -8.546, 23.252], [-2.624, -14.558, 23.252], [-0.738, -12.554, 23.252]]}, "run_times": ["search of a film's placings with PET-MAD (184 atoms): 127 s on 16 vCPUs (AMD EPYC).", "r²SCAN+rVV10 relaxation of a slab, 5 runs (64 to 184 atoms): 78 to 591 s each on 16 vCPUs (AMD EPYC, Intel Xeon).", "r²SCAN+rVV10 levels of a slab (184 atoms): 241 s on 16 vCPUs (AMD EPYC)."]}